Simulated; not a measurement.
{"formula": "K2Tl2SnO6", "space_group": "C2/m", "property": "band gap", "method": {"name": "HSE06, without phonons or spin–orbit coupling, but for the values that name the coupling", "program": "dft", "known_error": "In our tests on 31 oxides and halides of Zn, Cd, Ga, In, Ge, Sn or Sb, HSE06's gap was nearly always narrower than the measured one, by 0.55 eV on average."}, "notes": ["HSE06's band edges were sought on its k-mesh, at points where the ground state's bands lie at or near their edges, and where its own levels pointed to a narrower gap. So a place that symmetry doesn't fix is usually taken from those bands, and is only rough.", "The change that spin–orbit coupling makes to the gap is from HSE06 made self-consistent with it.", "Coordinates of k are in the reciprocal axes of the conventional cell."], "values": {"band_gap_eV": 2.47, "gap_type": "indirect", "valence_top_at": "near k = (0.28, 1, −0.28)", "conduction_bottom_at": "Γ", "least_direct_gap_eV": 2.51, "least_direct_gap_at": "Γ", "band_gap_with_spin_orbit_eV": 2.46, "least_direct_gap_with_spin_orbit_eV": 2.5}, "structure": {"cell": {"a": 5.812, "b": 9.913, "c": 6.58, "beta": 108.04}, "sites": [["K", "4g", 0, 0.1723, 0], ["Tl", "4h", 0, 0.3347, 0.5], ["Sn", "2c", 0, 0, 0.5], ["O", "4i", 0.2414, 0, 0.3208], ["O", "8j", 0.2138, 0.156, 0.6822]], "relaxed_in": "r²SCAN", "starting_structure": "a calculated one from the Alexandria database"}, "ground_state": {"method": "r²SCAN", "program": "dft", "energy_above_hull_meV_per_atom": 5, "band_gap_eV": 1.61, "band_gap_with_spin_orbit_eV": 1.61, "magnetic_order": "none"}, "run_times": {"this_property": ["HSE06 single point with band energies, 2 runs (11 atoms): 7 s (3×3×3 k-mesh, bands at 1 k-point) and 10 s (63 k-points, bands at 7 k-points) on 16 vCPUs (AMD EPYC).", "HSE06+SOC single point with band energies (11 atoms, 3×3×3 k-mesh, bands at 1 k-point): 38 s on 16 vCPUs (AMD EPYC).", "Together these used 15 vCPU-minutes."]}}